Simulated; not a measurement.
{"formula": "SrZn2", "space_group": "P6/mmm", "property": "plasma frequency and Fermi velocity", "method": {"name": "r²SCAN", "program": "The DFT code and BoltzTraP2 26.3.1", "known_error": "In our tests on 28 metals, its plasma frequencies missed the measured ones by 13% in the median and were mostly too high, most of all in the magnets Fe and FeSn, at 1.7 and 2.6 times the measured."}, "notes": ["BoltzTraP2 interpolated the bands from 243 irreducible k-points. The sums over the Fermi surface are at 300 K, without spin–orbit coupling. The plasma frequency is Drude's, unscreened. All electrons are taken to have one mean free path λ, which isn't calculated. Correlations that make electrons heavier are left out."], "structure": {"cell": {"a": 4.506, "c": 4.266}, "sites": [["Sr", "1a", 0, 0, 0], ["Zn", "2d", "1/3", "2/3", 0.5]], "relaxed_in": "r²SCAN", "starting_structure": "a calculated one from the Alexandria database"}, "values": {"plasma_frequency_eV": 5.95, "rms_fermi_velocity_1e5_m_per_s": 7.0, "resistivity_times_mean_free_path_1e-16_ohm_m2": 10.6, "lowest_plasma_frequency_eV": 5.34, "highest_plasma_frequency_eV": 6.24, "resistivity_times_mean_free_path_along_best_axis_1e-16_ohm_m2": 10.1, "resistivity_times_mean_free_path_along_worst_axis_1e-16_ohm_m2": 12.0}, "ground_state": {"method": "r²SCAN", "program": "dft", "energy_above_hull_meV_per_atom": 0, "magnetic_order": "none"}, "notes_on_the_results": {"notes": ["The plasma frequency is 6.24 eV in the ab plane and 5.34 along c, with a root mean square of 5.95. On their own k-mesh, these sums have 0.69 states per eV and atom at the Fermi level.", "The resistivity times λ is 10.1 × 10⁻¹⁶ Ω m² in the ab plane and 12.0 along c, with a harmonic mean of 10.6."]}, "run_times": {"this_property": ["r²SCAN single point with band energies, 3 runs (3 atoms, 9×9×9 k-mesh): from 6 s (bands at 243 k-points) to 8 s (bands at 84 k-points) on 4 vCPUs, summing to 21 s.", "BoltzTraP2, band interpolation and Boltzmann transport, 2 runs (3 atoms, 4 bands): 11 s (243 irreducible k-points) and 14 s (84 irreducible k-points) on 4 vCPUs (AMD EPYC).", "Together these used 3.1 vCPU-minutes."]}}